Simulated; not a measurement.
{"material": "amorphous C₅₆B₄₄ at 2.501 g/cm³", "nominal_atomic_percent": {"B": 44.0, "C": 56.0}, "how_its_cells_were_made": "Learned potentials (NEPs) cooled 6 melts of about 100 atoms (starting temperature 3600 to 3900 K) at 7.8 to 34 K/ps, at the stated density. Of several coolings of each, the amorphous one of lowest energy was annealed by the learned potential PET-MAD. The amorphous ones were 6 from NEP89. VASP, in r²SCAN+rVV10 without spin, then relaxed each glass's atoms at 0 K. Springs hindered gas molecules from forming while it was hot. The density is an input. So fast a quench leaves far more dangling bonds than a real film has, and the composition may really crystallise or unmix.", "cell": "Number 1 of 6. One cell's values scatter about the glass's.", "atoms_in_the_cell": {"B": 44, "C": 56}, "structure": {"method": "A learned potential's quench, last relaxed in r²SCAN+rVV10 by our DFT code.", "cubic_cell_side_angstrom": 9.135, "positions_angstrom": {"B": [[0.86, 7.88, 4.14], [6.9, 7.49, 3.07], [7.15, 2.86, 9.01], [2.3, 0.01, 8.12], [3.35, 8.46, 6.49], [7.85, 0.04, 3.37], [8.72, 5.09, 1.44], [6.72, 5.44, 8.89], [1.63, 0.09, 1.62], [3.92, 5.15, 3.0], [6.15, 1.7, 2.04], [8.16, 9.13, 5.87], [7.21, 7.56, 5.97], [7.3, 7.77, 0.54], [9.07, 3.58, 0.69], [5.17, 3.94, 1.17], [2.6, 1.05, 4.09], [4.81, 2.55, 4.95], [1.63, 3.42, 4.81], [5.34, 7.55, 7.98], [5.67, 0.82, 8.93], [5.11, 4.38, 7.86], [8.88, 4.01, 3.6], [1.32, 0.55, 5.13], [3.86, 1.81, 1.7], [1.37, 7.43, 6.53], [1.66, 6.78, 0.06], [8.98, 6.7, 8.45], [0.18, 7.47, 1.98], [7.13, 5.35, 6.49], [4.85, 6.6, 1.26], [1.55, 5.22, 1.19], [3.98, 6.39, 5.64], [3.13, 4.97, 0.46], [3.6, 8.74, 0.95], [1.27, 1.75, 6.88], [8.03, 0.53, 1.28], [0.12, 5.93, 5.65], [6.58, 2.49, 4.21], [3.08, 6.15, 7.71], [2.79, 3.81, 7.16], [6.45, 1.72, 6.31], [8.97, 0.5, 8.68], [4.93, 7.43, 4.65]], "C": [[7.34, 8.29, 7.31], [7.91, 8.18, 1.98], [1.77, 8.88, 6.64], [8.87, 4.34, 7.66], [6.05, 3.98, 9.06], [5.25, 7.78, 3.16], [5.79, 4.48, 6.38], [1.25, 6.79, 5.13], [4.07, 7.75, 2.12], [5.29, 3.29, 3.6], [8.96, 1.67, 7.63], [2.06, 4.48, 5.86], [5.01, 2.76, 2.22], [4.19, 0.44, 5.87], [2.75, 7.25, 2.77], [8.27, 8.17, 8.45], [1.48, 2.49, 2.36], [4.03, 7.2, 7.17], [6.86, 1.44, 0.68], [4.31, 5.15, 1.54], [7.6, 6.22, 3.76], [1.0, 2.14, 5.4], [6.06, 8.42, 5.27], [2.5, 5.89, 5.07], [7.75, 6.19, 5.31], [5.99, 8.99, 7.66], [0.38, 6.37, 0.92], [1.41, 6.3, 7.6], [7.99, 5.49, 7.95], [1.53, 7.93, 2.67], [3.59, 4.73, 8.14], [3.84, 1.37, 4.94], [2.32, 8.24, 0.22], [0.39, 0.91, 0.98], [5.72, 3.0, 6.09], [8.05, 3.04, 4.38], [3.09, 1.32, 8.38], [1.45, 3.68, 3.29], [2.44, 1.36, 2.51], [6.64, 1.08, 3.38], [8.03, 1.49, 6.37], [0.84, 5.0, 6.82], [8.7, 2.29, 5.33], [4.16, 1.05, 0.32], [6.15, 8.88, 3.84], [5.59, 0.38, 6.29], [6.03, 6.85, 0.2], [8.55, 3.05, 8.23], [2.56, 2.32, 7.59], [1.83, 4.97, 2.73], [4.92, 5.15, 5.36], [8.26, 5.28, 2.98], [4.8, 4.54, 4.08], [0.56, 2.33, 1.33], [8.93, 8.89, 4.52], [2.62, 5.88, 3.52]]}}, "density": {"method": "It's an input.", "g_per_cm3": 2.5}, "pressure": {"method": "The static pressure at that density, in r²SCAN+rVV10 by our DFT code.", "known_error": "It was within 1.5 GPa of VASP's in 19 films. It depends on the quench, and isn't a prediction of a deposited film's stress.", "gpa": -0.9}, "thermal_conductivity": {"method": "Calculated by the harmonic theory of Allen and Feldman, in r²SCAN+rVV10 without spin, by our plane-wave PAW DFT code. That relaxed the cell's atoms again at its volume, to 0.003 eV/Å, and found its force constants by perturbation theory, at 500 eV and the k-point (¼, ¼, ¼). They were interpolated to 4×4×4 wavevectors. The long-ranged forces of the Born charges are left out in this cell, where the filled and empty levels at that k-point, which may be a defect's, lie within 0.5 eV, and the levels there are smeared by 0.05 eV. A mode's diffusivity sums its couplings to the others by the heat flux, and we gave that sum's delta function a Gaussian's standard deviation of 2.4 meV, which is four spacings of the lower half of the modes. The modes have Bose–Einstein statistics, and the structure is frozen at every temperature. Anharmonicity, the long free paths of sound waves, any electrons' heat and a film's interfaces are left out.", "known_error": "It failed its check, and can read far too low. For 17 films of silicon nitride, silicon and carbon at room temperature, it gave a median 0.7 of the measured value, and 0.4 to 1.0 for eight in ten. It told them apart no better than one constant does. Hydrogenated silicon came out at a third of the measured value, and a bulk diamond-like carbon at under a tenth. Three carbon films read 0.8 to 1.5 at room temperature, and 0.4 to 0.9 at 100 K.", "cautions": ["Some of these results are doubtful; see the notes after them."], "at_300_k_w_per_m_k": 1.86, "along_x_y_and_z_at_300_k_w_per_m_k": [1.69, 1.9, 1.98], "by_temperature_w_per_m_k": {"100 K": 0.457, "150 K": 0.856, "200 K": 1.25, "250 K": 1.58, "300 K": 1.86, "400 K": 2.25, "500 K": 2.49, "600 K": 2.65}, "notes_on_the_results": {"cautions": ["In this cell, halving or doubling the Gaussian changes the value at 100 K by 26%."]}}, "run_times": ["r²SCAN+rVV10 relaxation, perturbation theory and Allen–Feldman sums in our DFT code (100 atoms): 302 s on 16 vCPUs (AMD EPYC)."]}